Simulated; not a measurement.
{"series": "Ions by the loss of NH2 from MoFₙ(NH2), in the gas", "what_changes": "the number of F ligands, n", "about": "These values are gathered from the members' own records, and the series may have further members that aren't given here. A pair of members is compared in the methods that have both. The methods disagree on it if two put it in opposite orders, each by more than any stated margin, and it's otherwise too close to tell if one is within that margin. Signs are counted likewise. A percentage is null where the mean size is within the margin. Agreement between methods doesn't show that they're right.", "quantities": [{"quantity": "the threshold at 0 K of dissociative attachment, with the electron on what is lost, in eV", "methods_and_checks": ["A threshold is the least energy that an electron has to bring for the parts at rest, with no barrier or resonance calculated, and a negative one means that the step gives out energy. Single points in PySCF, in a triple-zeta basis with diffuse functions (quadruple zeta for CCSD(T)), on ωB97X-D3(BJ) structures, with a shared spin–orbit shift and, unless the value is vertical, zero-point energy. A member may never have been made. Each ion has the lowest form that any start reached. Other isomers weren't searched for, and may lie lower. Thresholds of attachment aren't checked against measurements."], "members": [{"member": "e⁻ + Mo(NH2) → Mo + NH2⁻", "note": "Mo(NH2) keeps 1 imaginary mode, of up to 197i cm⁻¹, which pushing the atoms that way didn't remove.", "ωB97M-V": 2.09, "PBE0-D3(BJ)": 2.1, "r²SCAN-D4": 2.06, "B2GP-PLYP-D3(BJ)": 2.12, "CCSD(T)": 1.97}, {"member": "e⁻ + MoF(NH2) → MoF + NH2⁻", "ωB97M-V": 2.81, "PBE0-D3(BJ)": 2.89, "r²SCAN-D4": 2.84, "B2GP-PLYP-D3(BJ)": 2.91, "CCSD(T)": 2.83}, {"member": "e⁻ + MoF2(NH2) → MoF2 + NH2⁻", "ωB97M-V": 3.08, "PBE0-D3(BJ)": 3.16, "r²SCAN-D4": 3.13, "B2GP-PLYP-D3(BJ)": 3.13, "CCSD(T)": 3.05}, {"member": "e⁻ + MoF3(NH2) → MoF3 + NH2⁻", "ωB97M-V": 2.2, "PBE0-D3(BJ)": 2.32, "r²SCAN-D4": 2.4, "B2GP-PLYP-D3(BJ)": 2.28, "CCSD(T)": 2.15}, {"member": "e⁻ + MoF4(NH2) → MoF4 + NH2⁻", "ωB97M-V": 2.26, "PBE0-D3(BJ)": 2.4, "r²SCAN-D4": 2.61, "B2GP-PLYP-D3(BJ)": 2.41, "CCSD(T)": 2.35}, {"member": "e⁻ + MoF5(NH2) → MoF5 + NH2⁻", "ωB97M-V": 1.34, "PBE0-D3(BJ)": 1.57, "r²SCAN-D4": 1.89, "B2GP-PLYP-D3(BJ)": 1.68, "CCSD(T)": 1.56}], "agreement": {"margin": 0.05, "all methods": {"on_each_member's_sign": {"agree": 6, "disagree": 0}, "on_each_pair's_order": {"agree": 15, "disagree": 0}}, "PBE0-D3(BJ) against ωB97M-V": {"on_each_member's_sign": {"agree": 6, "disagree": 0}, "on_each_pair's_order": {"agree": 15, "disagree": 0}, "mean_difference": 0.11, "mean_absolute_difference_as_percent_of_the_mean_size": 4.8, "mean_absolute_difference_in_changes_between_members_as_percent_of_their_mean_size": 12.1}, "r²SCAN-D4 against ωB97M-V": {"on_each_member's_sign": {"agree": 6, "disagree": 0}, "on_each_pair's_order": {"agree": 15, "disagree": 0}, "mean_difference": 0.192, "mean_absolute_difference_as_percent_of_the_mean_size": 8.8, "mean_absolute_difference_in_changes_between_members_as_percent_of_their_mean_size": 36.7}, "B2GP-PLYP-D3(BJ) against ωB97M-V": {"on_each_member's_sign": {"agree": 6, "disagree": 0}, "on_each_pair's_order": {"agree": 15, "disagree": 0}, "mean_difference": 0.125, "mean_absolute_difference_as_percent_of_the_mean_size": 5.4, "mean_absolute_difference_in_changes_between_members_as_percent_of_their_mean_size": 17.1}, "CCSD(T) against ωB97M-V": {"on_each_member's_sign": {"agree": 6, "disagree": 0}, "on_each_pair's_order": {"agree": 15, "disagree": 0}, "mean_difference": 0.0217, "mean_absolute_difference_as_percent_of_the_mean_size": 3.8, "mean_absolute_difference_in_changes_between_members_as_percent_of_their_mean_size": 19.9}}}, {"quantity": "the threshold at 0 K of dissociative ionisation, in eV", "methods_and_checks": ["A threshold is the least energy that an electron has to bring for the parts at rest, with no barrier or resonance calculated, and a negative one means that the step gives out energy. Single points in PySCF, in a triple-zeta basis with diffuse functions (quadruple zeta for CCSD(T)), on ωB97X-D3(BJ) structures, with a shared spin–orbit shift and, unless the value is vertical, zero-point energy. A member may never have been made. Each ion has the lowest form that any start reached. Other isomers weren't searched for, and may lie lower. The check that follows covers only the members that are marked as within it. On 16 measured thresholds of dissociative ionisation (of halomethanes, three hydrides and three carbonyls), ωB97M-V is off by a mean of 0.25 eV (2.1%), which passes the limit of 3% that was set beforehand, as do its trends."], "members": [{"member": "e⁻ + Mo(NH2) → Mo⁺ + NH2 + 2 e⁻", "note": "Mo(NH2) keeps 1 imaginary mode, of up to 197i cm⁻¹, which pushing the atoms that way didn't remove.", "ωB97M-V": 9.67, "PBE0-D3(BJ)": 9.83, "r²SCAN-D4": 10.07, "B2GP-PLYP-D3(BJ)": 9.74, "CCSD(T)": 9.78}, {"member": "e⁻ + MoF(NH2) → MoF⁺ + NH2 + 2 e⁻", "ωB97M-V": 11.34, "PBE0-D3(BJ)": 11.48, "r²SCAN-D4": 11.63, "B2GP-PLYP-D3(BJ)": 11.45, "CCSD(T)": 11.57}, {"member": "e⁻ + MoF2(NH2) → MoF2⁺ + NH2 + 2 e⁻", "ωB97M-V": 12.42, "PBE0-D3(BJ)": 12.49, "r²SCAN-D4": 12.55, "B2GP-PLYP-D3(BJ)": 12.53, "CCSD(T)": 12.61}, {"member": "e⁻ + MoF3(NH2) → MoF3⁺ + NH2 + 2 e⁻", "ωB97M-V": 12.41, "PBE0-D3(BJ)": 12.39, "r²SCAN-D4": 12.25, "B2GP-PLYP-D3(BJ)": 12.42, "CCSD(T)": 12.43}, {"member": "e⁻ + MoF4(NH2) → MoF4⁺ + NH2 + 2 e⁻", "ωB97M-V": 12.49, "PBE0-D3(BJ)": 12.42, "r²SCAN-D4": 12.33, "B2GP-PLYP-D3(BJ)": 12.52, "CCSD(T)": 12.6}, {"member": "e⁻ + MoF5(NH2) → MoF5⁺ + NH2 + 2 e⁻", "ωB97M-V": 12.24, "PBE0-D3(BJ)": 12.18, "r²SCAN-D4": 12.1, "B2GP-PLYP-D3(BJ)": 12.3, "CCSD(T)": 12.38}], "agreement": {"margin": 0.05, "all methods": {"on_each_member's_sign": {"agree": 6, "disagree": 0}, "on_each_pair's_order": {"agree": 11, "disagree": 1, "too_close_to_tell": 3}}, "PBE0-D3(BJ) against ωB97M-V": {"on_each_member's_sign": {"agree": 6, "disagree": 0}, "on_each_pair's_order": {"agree": 12, "disagree": 1, "too_close_to_tell": 2}, "mean_difference": 0.0367, "mean_absolute_difference_as_percent_of_the_mean_size": 0.7, "mean_absolute_difference_in_changes_between_members_as_percent_of_their_mean_size": 10.5}, "r²SCAN-D4 against ωB97M-V": {"on_each_member's_sign": {"agree": 6, "disagree": 0}, "on_each_pair's_order": {"agree": 13, "disagree": 1, "too_close_to_tell": 1}, "mean_difference": 0.06, "mean_absolute_difference_as_percent_of_the_mean_size": 1.8, "mean_absolute_difference_in_changes_between_members_as_percent_of_their_mean_size": 25.2}, "B2GP-PLYP-D3(BJ) against ωB97M-V": {"on_each_member's_sign": {"agree": 6, "disagree": 0}, "on_each_pair's_order": {"agree": 13, "disagree": 0, "too_close_to_tell": 2}, "mean_difference": 0.065, "mean_absolute_difference_as_percent_of_the_mean_size": 0.6, "mean_absolute_difference_in_changes_between_members_as_percent_of_their_mean_size": 4.3}, "CCSD(T) against ωB97M-V": {"on_each_member's_sign": {"agree": 6, "disagree": 0}, "on_each_pair's_order": {"agree": 12, "disagree": 0, "too_close_to_tell": 3}, "mean_difference": 0.133, "mean_absolute_difference_as_percent_of_the_mean_size": 1.1, "mean_absolute_difference_in_changes_between_members_as_percent_of_their_mean_size": 7.5}}}, {"quantity": "the threshold at 0 K of dissociative attachment, with the electron on what remains, in eV", "methods_and_checks": ["A threshold is the least energy that an electron has to bring for the parts at rest, with no barrier or resonance calculated, and a negative one means that the step gives out energy. Single points in PySCF, in a triple-zeta basis with diffuse functions (quadruple zeta for CCSD(T)), on ωB97X-D3(BJ) structures, with a shared spin–orbit shift and, unless the value is vertical, zero-point energy. A member may never have been made. Each ion has the lowest form that any start reached. Other isomers weren't searched for, and may lie lower. Thresholds of attachment aren't checked against measurements."], "members": [{"member": "e⁻ + Mo(NH2) → Mo⁻ + NH2", "note": "Mo(NH2) keeps 1 imaginary mode, of up to 197i cm⁻¹, which pushing the atoms that way didn't remove.", "ωB97M-V": 2.14, "PBE0-D3(BJ)": 2.29, "r²SCAN-D4": 2.27, "B2GP-PLYP-D3(BJ)": 2.2, "CCSD(T)": 1.99}, {"member": "e⁻ + MoF(NH2) → MoF⁻ + NH2", "note": "The methods disagree on the spin of MoF⁻: the septet is lower in r²SCAN-D4, by up to 0.07 eV. The relaxed MoF⁻ is taken as the quintet in every method.", "ωB97M-V": 2.6, "PBE0-D3(BJ)": 2.78, "r²SCAN-D4": 2.76, "B2GP-PLYP-D3(BJ)": 2.76, "CCSD(T)": 2.62}, {"member": "e⁻ + MoF2(NH2) → MoF2⁻ + NH2", "note": "The quartet of MoF2⁻ lies too close to its sextet to be sure of its spin.", "ωB97M-V": 2.46, "PBE0-D3(BJ)": 2.32, "r²SCAN-D4": 2.32, "B2GP-PLYP-D3(BJ)": 2.41, "CCSD(T)": 2.34}, {"member": "e⁻ + MoF3(NH2) → MoF3⁻ + NH2", "note": "The triplet of MoF3⁻ lies too close to its quintet to be sure of its spin.", "ωB97M-V": 1.68, "PBE0-D3(BJ)": 1.67, "r²SCAN-D4": 1.76, "B2GP-PLYP-D3(BJ)": 1.7, "CCSD(T)": 1.6}, {"member": "e⁻ + MoF4(NH2) → MoF4⁻ + NH2", "note": "CCSD(T) is unsure, since its triples move it by 0.60 eV for this value.", "ωB97M-V": 0.48, "PBE0-D3(BJ)": 0.62, "r²SCAN-D4": 0.92, "B2GP-PLYP-D3(BJ)": 0.66, "CCSD(T)": 0.53}, {"member": "e⁻ + MoF5(NH2) → MoF5⁻ + NH2", "note": "CCSD(T) is unsure, since its triples move it by 0.97 eV for this value.", "ωB97M-V": -1.33, "PBE0-D3(BJ)": -1.05, "r²SCAN-D4": -0.46, "B2GP-PLYP-D3(BJ)": -0.92, "CCSD(T)": -1.08}], "agreement": {"margin": 0.05, "all methods": {"on_each_member's_sign": {"agree": 6, "disagree": 0}, "on_each_pair's_order": {"agree": 14, "disagree": 0, "too_close_to_tell": 1}}, "PBE0-D3(BJ) against ωB97M-V": {"on_each_member's_sign": {"agree": 6, "disagree": 0}, "on_each_pair's_order": {"agree": 14, "disagree": 0, "too_close_to_tell": 1}, "mean_difference": 0.1, "mean_absolute_difference_as_percent_of_the_mean_size": 8.4, "mean_absolute_difference_in_changes_between_members_as_percent_of_their_mean_size": 10.3}, "r²SCAN-D4 against ωB97M-V": {"on_each_member's_sign": {"agree": 6, "disagree": 0}, "on_each_pair's_order": {"agree": 14, "disagree": 0, "too_close_to_tell": 1}, "mean_difference": 0.257, "mean_absolute_difference_as_percent_of_the_mean_size": 17.0, "mean_absolute_difference_in_changes_between_members_as_percent_of_their_mean_size": 23.6}, "B2GP-PLYP-D3(BJ) against ωB97M-V": {"on_each_member's_sign": {"agree": 6, "disagree": 0}, "on_each_pair's_order": {"agree": 15, "disagree": 0}, "mean_difference": 0.13, "mean_absolute_difference_as_percent_of_the_mean_size": 8.2, "mean_absolute_difference_in_changes_between_members_as_percent_of_their_mean_size": 11.1}, "CCSD(T) against ωB97M-V": {"on_each_member's_sign": {"agree": 6, "disagree": 0}, "on_each_pair's_order": {"agree": 15, "disagree": 0}, "mean_difference": -0.005, "mean_absolute_difference_as_percent_of_the_mean_size": 6.3, "mean_absolute_difference_in_changes_between_members_as_percent_of_their_mean_size": 10.0}}}]}